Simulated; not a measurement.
{"formula": "ZrCl2", "space_group": "R3m", "property": "refractive index and optical absorption", "method": {"name": "r²SCAN+rVV10 by independent particles, moved to HSE06's gap, without excitons, local fields, phonons or spin–orbit coupling", "program": "dft", "known_error": "In our tests on 54 crystals with direct gaps over 1.2 eV, it missed the refractive index measured below the gap by 3% on average, while Abbe numbers were about a quarter too high, and absorption near the edge was often only half the measured."}, "notes": ["Local fields would lower the index and the absorption most for light polarised perpendicular to its layers. In our tests on four layered semiconductors, that index less the one within the layers was 0.2 to 0.6 too high, so a large birefringence may be half the real one, and a small one many times too small or of the wrong sign.", "The onsets share the error of HSE06's gap. In our tests on 150 semiconductors to which it gave 1 to 4 eV, HSE06 missed the measured gap by 0.3 eV on average, and was up to about 1 eV too narrow in ionic ones.", "Coordinates of k are in the reciprocal axes of the conventional cell."], "caution": "Some of these results are doubtful; see the notes after them.", "structure": {"cell": {"a": 3.389, "c": 19.378}, "sites": [["Zr", "3a", 0, 0, 0], ["Cl", "3a", 0, 0, 0.245], ["Cl", "3a", 0, 0, 0.4217]], "relaxed_in": "r²SCAN+rVV10", "starting_structure": "a measured one from the Crystallography Open Database"}, "values": {"refractive_index_at_long_wavelengths": 2.83, "electronic_permittivity": 8.21, "refractive_index_at_589_nm": 4.11, "refractive_index_at_589_nm_by_polarisation": {"across c": 5.0, "along c": 2.33}, "birefringence_at_long_wavelengths": 0.999, "birefringence_at_589_nm": 2.667, "abbe_number": null, "onset_of_direct_absorption_at_1_per_μm_eV": 2.04, "onset_above_band_gap_eV": 0.65, "onset_of_direct_absorption_at_10_per_μm_eV": 2.16, "direct_absorption_at_589_nm_per_μm": 4.6, "efficiency_of_an_ideal_solar_cell_0.5_μm_thick_by_direct_absorption_percent": 13.4}, "ground_state": {"method": "r²SCAN+rVV10", "program": "dft", "energy_above_hull_meV_per_atom": 0, "magnetic_order": "none"}, "notes_on_the_results": {"notes": ["Every transition is moved up by 0.46 eV, which makes the least direct gap 2.04 eV, as in HSE06. The band gap in HSE06 is 1.39 eV, and without phonons nothing is absorbed between the two.", "The transition across r²SCAN+rVV10's least direct gap, at the zone-boundary point k = (0, 0, 1.5), is allowed: its Kane energy 2|p|²/m is 1.56 eV, as a mean over polarisations (2.3 across c and 0.00 along c). That is summed over the 2 transitions within about 0.03 eV of the lowest.", "Some polarisation reaches 1 per μm at 2.04 eV, and at 2.18 eV all of them do, a spread of 0.14 eV. By axis, it is first reached at 2.04 eV across c and 2.18 eV along c.", "Up to 9 eV, the mean ε₂, smoothed, has peaks of 20 at 2.9 eV and 11 at 8.5 eV.", "Light of 589 nm lies above the direct gap, so the index there is the real part of a complex one, which we haven't tested and which can change fast with the wavelength. The mean index rises by 0.0380 from 656 to 486 nm, for an Abbe number of 82.5, which doesn't count, since the crystal absorbs at or near those wavelengths.", "The mean indices, the absorption, its onsets and the efficiency are from n and k averaged over the three principal polarisations, whose permittivities are the eigenvalues of the complex tensor. The electronic permittivity is the mean of those eigenvalues in the static limit, and so needn't be the mean index squared. At 589 nm the three polarisations have indices of 2.33, 5.00 and 5.00, and coefficients 4πk/λ of 0.11, 6.8 and 6.8 per μm. Where the polarisations differ much, a real film or powder can be far from their mean, depending on its grains' size and orientation.", "Sunlight (AM1.5G) offers 33.2 mA/cm² above the band gap of 1.39 eV, of which a film 500 nm thick on a mirror, with no reflection at its front, absorbs 13.6 by direct transitions. With only the radiative loss of a perfect absorber with that gap, a film's efficiency would be 13.4%. With so indirect a gap a real film also absorbs with a phonon's help, as silicon does, and could be far more efficient.", "The remaining notes are on the crystal's structure and ground state.", "Learned potentials relaxed some other structures of this formula and put them higher, and DFT didn't calculate them, so one may still be lower.", "At its size, the gap in r²SCAN+rVV10 is typically 20 to 40% too narrow, by our tests, and can be under half the real one."]}, "run_times": {"this_property": ["HSE06 single point with band energies (3 atoms, 256 k-points, bands at 3 k-points): 14 s on 16 vCPUs (AMD EPYC).", "r²SCAN+rVV10 single point with independent-particle optics, 2 runs (3 atoms, 256 k-points): 8 s (1 k-point for the optics, 11 empty bands) and 35 s (18 empty bands) on 4 vCPUs (AMD EPYC).", "Together these used 6.6 vCPU-minutes."]}}